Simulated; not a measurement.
{"material": "amorphous Sc₀.₉Nd₀.₁O₁.₅ on GaN", "family": "amorphous insulators on GaN and silicon carbide", "design": {"channel": "GaN", "host": "Sc", "guest": "Nd", "share": 0.1, "nitrogen": 0}, "what": "one periodic stack of amorphous Sc₀.₉Nd₀.₁O₁.₅ and GaN(0001), with two interfaces", "formula": "Ga120Nd4Sc40H18N120O75", "method": "Quenched from the melt with the learned potential PET-MAD, and partly relaxed in r²SCAN (our DFT code) with the channel's inner planes held. The barriers use this stack's line-up, HSE06 edges for the channel, and dielectric-dependent PBE0 edges for the vibrating glass. The channel is two mirrored halves, whose backs are capped with hydrogen and face each other across a gap.", "check_against_measurements": {"summary": "Barriers for holes were compared with 18 photoemission values from three groups, mostly of simple oxides on GaN. A change of insulator within one group's values was 0.63 eV off, against 1.03 eV for predicting no change, but among the metal oxides alone it was hardly better than predicting no change. Barriers for electrons failed the same check (1.6 eV off, no better than no change), and oxynitrides, the interface's own dipole and the other properties are unchecked.", "properties": {"barrier for holes": {"bar": "missed, with an error in a change of 0.63 eV, where 0.5 was allowed and predicting no change gives 1.03", "least_change_taken_as_resolved": "0.65 eV"}}, "failed": {"barrier for electrons": "an error in a change of 1.63 eV, against a bar of 0.50 and 1.60 for predicting no change"}}, "known_limit": "Against 12 measured cases on GaN and SiC, ten of this method's conduction edges were within about 0.8 eV, as often high as low. MgO's was about 3 eV too low, and that of an oxide of Al and Ti 1.5 eV too high. So a change in the barrier for electrons between insulators was no better than predicting none. Where our DFT code holds a lanthanide's 4f shell in the core, it uses pslibrary's PAW files with an added f projector. That projector was set by agreement with VASP, so a repeat in VASP isn't wholly independent.", "caveats": ["The learned potential treated Nd as La. DFT has Nd with its 4f shell in the core, so the edges leave out any 4f levels.", "By our own rule, a cell is partly crystallised if its cations' strongest Bragg peak is over half a perfect crystal's. Glassy ones have 0.15 to 0.4 of it, and some lie between.", "The hybrid's gaps of these glasses can miss those of real films by about 2 eV either way. Silica's is 9.9 eV against a measured 8.9 (Afanas'ev and Stesmans, 2000), and MgO's barriers on GaN are 2.3 eV for holes and 0.1 for electrons, against a measured 1.2 and 2.8 (Supardan and colleagues, 2019)."], "quench_ps": 13.8, "partly_crystallised": false, "strongest_bragg_peak_of_the_cations": 0.423, "barriers_ev": {"electrons": 1.732, "holes": 0.946}, "r2scan_gap_at_one_k_point_ev": 2.388, "largest_force_left_ev_angstrom": 0.066, "structure_from_learned_potential": {"lattice_angstrom": [[9.567, 5.524, 0.0], [-9.567, 5.524, 0.0], [0.0, 0.0, 46.27]], "sites_fractional": [["Ga", 0.0, 0.5019, 0.5977], ["Ga", 0.1681, 0.8361, 0.6077], ["Ga", 0.002, 0.9991, 0.6063], ["Ga", 0.1733, 0.3331, 0.6067], ["Ga", 0.3355, 0.6637, 0.6059], ["Ga", 0.3376, 0.1653, 0.6074], ["Ga", 0.5052, 0.4988, 0.6064], ["Ga", 0.6713, 0.8337, 0.6057], ["Ga", 0.5007, 0.9992, 0.6066], ["Ga", 0.6677, 0.3292, 0.6076], ["Ga", 0.8368, 0.668, 0.6068], ["Ga", 0.8323, 0.1615, 0.6083], ["N", 0.1694, 0.6686, 0.5927], ["N", 0.3353, 0.9991, 0.5925], ["N", 0.1707, 0.1668, 0.5929], ["N", 0.3366, 0.4984, 0.5921], ["N", 0.5009, 0.8323, 0.5926], ["N", 0.5032, 0.331, 0.5927], ["N", 0.6698, 0.6661, 0.5926], ["N", 0.8372, 0.002, 0.5921], ["N", 0.6692, 0.1642, 0.5929], ["N", 0.8308, 0.4967, 0.5919], ["N", 0.0031, 0.8342, 0.5921], ["N", 0.0022, 0.3328, 0.5941], ["Ga", 0.1694, 0.6697, 0.5495], ["Ga", 0.3339, 0.0004, 0.5505], ["Ga", 0.1675, 0.1661, 0.5506], ["Ga", 0.3341, 0.4997, 0.5502], ["Ga", 0.5006, 0.8339, 0.5504], ["Ga", 0.5, 0.3326, 0.5506], ["Ga", 0.6668, 0.6666, 0.5504], ["Ga", 0.834, 0.0003, 0.5503], ["Ga", 0.6669, 0.1663, 0.5507], ["Ga", 0.8302, 0.4995, 0.5493], ["Ga", 0.0006, 0.8337, 0.5504], ["Ga", 0.0, 0.3304, 0.5499], ["N", 0.0, 0.5, 0.5364], ["N", 0.1667, 0.8333, 0.5364], ["N", 0.0, 0.0, 0.5364], ["N", 0.1667, 0.3333, 0.5364], ["N", 0.3333, 0.6667, 0.5364], ["N", 0.3333, 0.1667, 0.5364], ["N", 0.5, 0.5, 0.5364], ["N", 0.6667, 0.8333, 0.5364], ["N", 0.5, 0.0, 0.5364], ["N", 0.6667, 0.3333, 0.5364], ["N", 0.8333, 0.6667, 0.5364], ["N", 0.8333, 0.1667, 0.5364], ["Ga", 0.0, 0.5, 0.4941], ["Ga", 0.1667, 0.8333, 0.4941], ["Ga", 0.0, 0.0, 0.4941], ["Ga", 0.1667, 0.3333, 0.4941], ["Ga", 0.3333, 0.6667, 0.4941], ["Ga", 0.3333, 0.1667, 0.4941], ["Ga", 0.5, 0.5, 0.4941], ["Ga", 0.6667, 0.8333, 0.4941], ["Ga", 0.5, 0.0, 0.4941], ["Ga", 0.6667, 0.3333, 0.4941], ["Ga", 0.8333, 0.6667, 0.4941], ["Ga", 0.8333, 0.1667, 0.4941], ["N", 0.1667, 0.6667, 0.4803], ["N", 0.3333, 1.0, 0.4803], ["N", 0.1667, 0.1667, 0.4803], ["N", 0.3333, 0.5, 0.4803], ["N", 0.5, 0.8333, 0.4803], ["N", 0.5, 0.3333, 0.4803], ["N", 0.6667, 0.6667, 0.4803], ["N", 0.8333, 1.0, 0.4803], ["N", 0.6667, 0.1667, 0.4803], ["N", 0.8333, 0.5, 0.4803], ["N", 0.0, 0.8333, 0.4803], ["N", 1.0, 0.3333, 0.4803], ["Ga", 0.1667, 0.6667, 0.438], ["Ga", 0.3333, 1.0, 0.438], ["Ga", 0.1667, 0.1667, 0.438], ["Ga", 0.3333, 0.5, 0.438], ["Ga", 0.5, 0.8333, 0.438], ["Ga", 0.5, 0.3333, 0.438], ["Ga", 0.6667, 0.6667, 0.438], ["Ga", 0.8333, 1.0, 0.438], ["Ga", 0.6667, 0.1667, 0.438], ["Ga", 0.8333, 0.5, 0.438], ["Ga", 0.0, 0.8333, 0.438], ["Ga", 1.0, 0.3333, 0.438], ["N", 0.0, 0.5, 0.4242], ["N", 0.1667, 0.8333, 0.4242], ["N", 0.0, 0.0, 0.4242], ["N", 0.1667, 0.3333, 0.4242], ["N", 0.3333, 0.6667, 0.4242], ["N", 0.3333, 0.1667, 0.4242], ["N", 0.5, 0.5, 0.4242], ["N", 0.6667, 0.8333, 0.4242], ["N", 0.5, 0.0, 0.4242], ["N", 0.6667, 0.3333, 0.4242], ["N", 0.8333, 0.6667, 0.4242], ["N", 0.8333, 0.1667, 0.4242], ["Ga", 0.0, 0.5, 0.3819], ["Ga", 0.1667, 0.8333, 0.3819], ["Ga", 0.0, 0.0, 0.3819], ["Ga", 0.1667, 0.3333, 0.3819], ["Ga", 0.3333, 0.6667, 0.3819], ["Ga", 0.3333, 0.1667, 0.3819], ["Ga", 0.5, 0.5, 0.3819], ["Ga", 0.6667, 0.8333, 0.3819], ["Ga", 0.5, 0.0, 0.3819], ["Ga", 0.6667, 0.3333, 0.3819], ["Ga", 0.8333, 0.6667, 0.3819], ["Ga", 0.8333, 0.1667, 0.3819], ["N", 0.1667, 0.6667, 0.368], ["N", 0.3333, 1.0, 0.368], ["N", 0.1667, 0.1667, 0.368], ["N", 0.3333, 0.5, 0.368], ["N", 0.5, 0.8333, 0.368], ["N", 0.5, 0.3333, 0.368], ["N", 0.6667, 0.6667, 0.368], ["N", 0.8333, 1.0, 0.368], ["N", 0.6667, 0.1667, 0.368], ["N", 0.8333, 0.5, 0.368], ["N", 0.0, 0.8333, 0.368], ["N", 1.0, 0.3333, 0.368], ["H", 0.3333, 1.0, 0.346], ["H", 0.1667, 0.1667, 0.346], ["H", 0.3333, 0.5, 0.346], ["H", 0.5, 0.8333, 0.346], ["H", 0.6667, 0.6667, 0.346], ["H", 0.6667, 0.1667, 0.346], ["H", 0.8333, 0.5, 0.346], ["H", 0.0, 0.8333, 0.346], ["H", 1.0, 0.3333, 0.346], ["Ga", 0.9997, 0.5034, 0.0004], ["Ga", 0.1657, 0.8373, 0.9997], ["Ga", 0.0003, 0.005, 0.0001], ["Ga", 0.1689, 0.3384, 0.9983], ["Ga", 0.3304, 0.6695, 0.9987], ["Ga", 0.332, 0.1695, 0.9988], ["Ga", 0.4984, 0.5026, 0.9988], ["Ga", 0.6682, 0.8387, 0.0005], ["Ga", 0.501, 0.0021, 0.0008], ["Ga", 0.664, 0.3344, 0.0014], ["Ga", 0.8308, 0.668, 0.0023], ["Ga", 0.8356, 0.1717, 0.0008], ["N", 0.1656, 0.671, 0.0133], ["N", 0.3324, 0.0026, 0.0134], ["N", 0.1673, 0.1708, 0.0131], ["N", 0.3337, 0.5051, 0.0132], ["N", 0.4983, 0.8342, 0.0136], ["N", 0.4974, 0.3357, 0.0137], ["N", 0.664, 0.6691, 0.0138], ["N", 0.8343, 0.0046, 0.0143], ["N", 0.6674, 0.1689, 0.0143], ["N", 0.8324, 0.5009, 0.0146], ["N", 0.0002, 0.8371, 0.0139], ["N", 0.0016, 0.3379, 0.0139], ["Ga", 0.167, 0.6673, 0.0558], ["Ga", 0.3332, 0.0006, 0.0558], ["Ga", 0.1671, 0.1677, 0.0556], ["Ga", 0.3333, 0.5006, 0.0554], ["Ga", 0.4994, 0.8329, 0.0559], ["Ga", 0.4993, 0.3337, 0.0559], ["Ga", 0.6656, 0.6666, 0.0561], ["Ga", 0.8335, 0.0005, 0.0563], ["Ga", 0.6671, 0.1669, 0.0564], ["Ga", 0.8336, 0.4998, 0.0565], ["Ga", 0.0006, 0.8343, 0.0562], ["Ga", 0.0007, 0.3339, 0.0559], ["N", 0.0, 0.5, 0.07], ["N", 0.1667, 0.8333, 0.07], ["N", 0.0, 0.0, 0.07], ["N", 0.1667, 0.3333, 0.07], ["N", 0.3333, 0.6667, 0.07], ["N", 0.3333, 0.1667, 0.07], ["N", 0.5, 0.5, 0.07], ["N", 0.6667, 0.8333, 0.07], ["N", 0.5, 0.0, 0.07], ["N", 0.6667, 0.3333, 0.07], ["N", 0.8333, 0.6667, 0.07], ["N", 0.8333, 0.1667, 0.07], ["Ga", 0.0, 0.5, 0.1123], ["Ga", 0.1667, 0.8333, 0.1123], ["Ga", 0.0, 0.0, 0.1123], ["Ga", 0.1667, 0.3333, 0.1123], ["Ga", 0.3333, 0.6667, 0.1123], ["Ga", 0.3333, 0.1667, 0.1123], ["Ga", 0.5, 0.5, 0.1123], ["Ga", 0.6667, 0.8333, 0.1123], ["Ga", 0.5, 0.0, 0.1123], ["Ga", 0.6667, 0.3333, 0.1123], ["Ga", 0.8333, 0.6667, 0.1123], ["Ga", 0.8333, 0.1667, 0.1123], ["N", 0.1667, 0.6667, 0.1261], ["N", 0.3333, 1.0, 0.1261], ["N", 0.1667, 0.1667, 0.1261], ["N", 0.3333, 0.5, 0.1261], ["N", 0.5, 0.8333, 0.1261], ["N", 0.5, 0.3333, 0.1261], ["N", 0.6667, 0.6667, 0.1261], ["N", 0.8333, 1.0, 0.1261], ["N", 0.6667, 0.1667, 0.1261], ["N", 0.8333, 0.5, 0.1261], ["N", 0.0, 0.8333, 0.1261], ["N", 1.0, 0.3333, 0.1261], ["Ga", 0.1667, 0.6667, 0.1684], ["Ga", 0.3333, 1.0, 0.1684], ["Ga", 0.1667, 0.1667, 0.1684], ["Ga", 0.3333, 0.5, 0.1684], ["Ga", 0.5, 0.8333, 0.1684], ["Ga", 0.5, 0.3333, 0.1684], ["Ga", 0.6667, 0.6667, 0.1684], ["Ga", 0.8333, 1.0, 0.1684], ["Ga", 0.6667, 0.1667, 0.1684], ["Ga", 0.8333, 0.5, 0.1684], ["Ga", 0.0, 0.8333, 0.1684], ["Ga", 1.0, 0.3333, 0.1684], ["N", 0.0, 0.5, 0.1822], ["N", 0.1667, 0.8333, 0.1822], ["N", 0.0, 0.0, 0.1822], ["N", 0.1667, 0.3333, 0.1822], ["N", 0.3333, 0.6667, 0.1822], ["N", 0.3333, 0.1667, 0.1822], ["N", 0.5, 0.5, 0.1822], ["N", 0.6667, 0.8333, 0.1822], ["N", 0.5, 0.0, 0.1822], ["N", 0.6667, 0.3333, 0.1822], ["N", 0.8333, 0.6667, 0.1822], ["N", 0.8333, 0.1667, 0.1822], ["Ga", 0.0, 0.5, 0.2245], ["Ga", 0.1667, 0.8333, 0.2245], ["Ga", 0.0, 0.0, 0.2245], ["Ga", 0.1667, 0.3333, 0.2245], ["Ga", 0.3333, 0.6667, 0.2245], ["Ga", 0.3333, 0.1667, 0.2245], ["Ga", 0.5, 0.5, 0.2245], ["Ga", 0.6667, 0.8333, 0.2245], ["Ga", 0.5, 0.0, 0.2245], ["Ga", 0.6667, 0.3333, 0.2245], ["Ga", 0.8333, 0.6667, 0.2245], ["Ga", 0.8333, 0.1667, 0.2245], ["N", 0.1667, 0.6667, 0.2384], ["N", 0.3333, 1.0, 0.2384], ["N", 0.1667, 0.1667, 0.2384], ["N", 0.3333, 0.5, 0.2384], ["N", 0.5, 0.8333, 0.2384], ["N", 0.5, 0.3333, 0.2384], ["N", 0.6667, 0.6667, 0.2384], ["N", 0.8333, 1.0, 0.2384], ["N", 0.6667, 0.1667, 0.2384], ["N", 0.8333, 0.5, 0.2384], ["N", 0.0, 0.8333, 0.2384], ["N", 1.0, 0.3333, 0.2384], ["H", 0.3333, 1.0, 0.2604], ["H", 0.1667, 0.1667, 0.2604], ["H", 0.3333, 0.5, 0.2604], ["H", 0.5, 0.8333, 0.2604], ["H", 0.6667, 0.6667, 0.2604], ["H", 0.6667, 0.1667, 0.2604], ["H", 0.8333, 0.5, 0.2604], ["H", 0.0, 0.8333, 0.2604], ["H", 1.0, 0.3333, 0.2604], ["O", 0.3407, 0.6515, 0.6455], ["Sc", 0.5336, 0.3482, 0.6726], ["O", 0.1256, 0.5248, 0.9067], ["O", 0.5131, 0.1806, 0.915], ["O", 0.0286, 0.6113, 0.7441], ["O", 0.8958, 0.3037, 0.8542], ["O", 0.5513, 0.3647, 0.8428], ["O", 0.6653, 0.3124, 0.6471], ["O", 0.1607, 0.9783, 0.6949], ["O", 0.204, 0.482, 0.7053], ["O", 0.6483, 0.6108, 0.7911], ["O", 0.8351, 0.8369, 0.9118], ["O", 0.036, 0.1231, 0.7991], ["Sc", 0.4735, 0.3364, 0.9344], ["Sc", 0.3863, 0.1534, 0.8338], ["Sc", 0.8301, 0.1253, 0.8753], ["O", 0.4759, 0.5051, 0.7411], ["O", 0.214, 0.1705, 0.7436], ["Sc", 0.8372, 0.4726, 0.7215], ["O", 0.8104, 0.5175, 0.8631], ["O", 0.1627, 0.3506, 0.9594], ["Sc", 0.356, 0.011, 0.9379], ["O", 0.4769, 0.7352, 0.8835], ["O", 0.6853, 0.0314, 0.91], ["Sc", 0.1723, 0.1607, 0.6692], ["Sc", 0.5321, 0.8669, 0.729], ["Sc", 0.417, 0.8544, 0.7882], ["Sc", 0.0084, 0.992, 0.8305], ["O", 0.8651, 0.6617, 0.6445], ["O", 0.8145, 0.834, 0.8255], ["O", 0.3624, 0.8259, 0.841], ["Sc", 0.4958, 0.9431, 0.8765], ["Sc", 0.1991, 0.6556, 0.7191], ["O", 0.521, 0.9959, 0.758], ["Nd", 0.5185, 0.208, 0.7475], ["O", 0.1772, 0.8454, 0.647], ["O", 0.8204, 0.3077, 0.6998], ["Sc", 0.0242, 0.7351, 0.7735], ["O", 0.6717, 0.9727, 0.8541], ["Sc", 0.5038, 0.8237, 0.6656], ["O", 0.6582, 0.4824, 0.9116], ["Sc", 0.7814, 0.6531, 0.8896], ["O", 0.6639, 0.3357, 0.9613], ["Sc", 0.4236, 0.439, 0.8547], ["O", 0.2779, 0.262, 0.8327], ["O", 0.3449, 0.3331, 0.6918], ["Sc", 0.6313, 0.3163, 0.8783], ["Sc", 0.2804, 0.3729, 0.7306], ["O", 0.1634, 0.8472, 0.9579], ["Sc", 0.4538, 0.5925, 0.7779], ["O", 0.2164, 0.4126, 0.8673], ["Sc", 0.2953, 0.6284, 0.8623], ["Sc", 0.6685, 0.1578, 0.674], ["O", 0.0321, 0.6064, 0.689], ["Sc", 0.0364, 0.995, 0.7245], ["O", 0.3202, 0.8576, 0.9083], ["O", 0.5018, 0.4819, 0.6459], ["O", 0.9824, 0.9895, 0.9602], ["O", 0.8356, 0.662, 0.9626], ["Nd", 0.5048, 0.6901, 0.9324], ["O", 0.8402, 0.1784, 0.96], ["O", 0.0049, 0.1264, 0.858], ["O", 0.3909, 0.1623, 0.7917], ["Sc", 0.9989, 0.7681, 0.6727], ["Sc", 0.8211, 0.497, 0.9396], ["O", 0.7242, 0.3767, 0.7547], ["Sc", 0.647, 0.6536, 0.7143], ["O", 0.0028, 0.0084, 0.6459], ["O", 0.816, 0.3426, 0.9102], ["O", 0.216, 0.8199, 0.7903], ["O", 0.8361, 0.1669, 0.6486], ["O", 0.9658, 0.666, 0.9119], ["Sc", 0.3317, 0.9877, 0.6741], ["O", 0.3683, 0.3229, 0.8961], ["O", 0.3658, 0.7077, 0.7557], ["Sc", 0.1606, 0.2386, 0.8876], ["O", 0.399, 0.5831, 0.8301], ["Sc", 0.3607, 0.5046, 0.6693], ["O", 0.9517, 0.8618, 0.7608], ["O", 0.6738, 0.8546, 0.9607], ["O", 0.3384, 0.1577, 0.6478], ["O", 0.2606, 0.4017, 0.7777], ["Sc", 0.2361, 0.2106, 0.7858], ["Nd", 0.086, 0.3388, 0.8241], ["Sc", 0.7602, 0.8149, 0.7814], ["O", 0.1081, 0.5841, 0.846], ["O", 0.678, 0.852, 0.6449], ["Sc", 0.9714, 0.822, 0.9404], ["O", 0.9982, 0.5098, 0.9596], ["Sc", 0.7415, 0.5779, 0.8254], ["O", 0.9489, 0.6771, 0.8128], ["Sc", 0.6057, 0.7787, 0.8404], ["O", 0.1785, 0.336, 0.6472], ["O", 0.5716, 0.8074, 0.7979], ["Sc", 0.6707, 0.1706, 0.9371], ["Sc", 0.1732, 0.6879, 0.9323], ["O", 0.6583, 0.9797, 0.6936], ["O", 0.3228, 0.6829, 0.9585], ["O", 0.6789, 0.4925, 0.7019], ["Sc", 0.8383, 0.9777, 0.6732], ["O", 0.1755, 0.9701, 0.8406], ["O", 0.5059, 0.6776, 0.6929], ["Sc", 0.158, 0.782, 0.8313], ["O", 0.9842, 0.1837, 0.9109], ["O", 0.0134, 0.1296, 0.6976], ["Nd", 0.0096, 0.389, 0.6721], ["O", 0.8639, 0.8311, 0.698], ["Sc", 0.8344, 0.0037, 0.9362], ["Sc", 0.0205, 0.3521, 0.9373], ["O", 0.6619, 0.798, 0.7439], ["O", 0.5028, 0.1633, 0.6948], ["O", 0.5212, 0.1242, 0.8596], ["O", 0.5069, 0.018, 0.961], ["O", 0.3598, 0.8341, 0.6999], ["O", 0.3368, 0.1672, 0.9586], ["Sc", 0.9634, 0.4824, 0.8773], ["O", 0.492, 0.4996, 0.9587], ["O", 0.4963, 0.9935, 0.6473], ["O", 0.6396, 0.6256, 0.8588]]}, "structure_after_r2scan": {"lattice_angstrom": [[9.567, 5.524, 0.0], [-9.567, 5.524, 0.0], [0.0, 0.0, 46.27]], "sites_fractional": [["Ga", 0.9987, 0.5, 0.5989], ["Ga", 0.1662, 0.8338, 0.608], ["Ga", 0.0002, 0.9976, 0.6064], ["Ga", 0.1708, 0.3314, 0.6072], ["Ga", 0.3344, 0.6617, 0.6059], ["Ga", 0.3358, 0.1633, 0.6077], ["Ga", 0.5034, 0.4966, 0.6068], ["Ga", 0.6695, 0.832, 0.6057], ["Ga", 0.4988, 0.9971, 0.6069], ["Ga", 0.6651, 0.3267, 0.608], ["Ga", 0.8351, 0.6666, 0.607], ["Ga", 0.831, 0.1605, 0.6087], ["N", 0.1681, 0.6666, 0.5929], ["N", 0.3336, 0.9972, 0.5928], ["N", 0.1693, 0.1655, 0.5931], ["N", 0.335, 0.496, 0.5923], ["N", 0.4996, 0.8309, 0.5926], ["N", 0.5013, 0.3291, 0.5928], ["N", 0.6679, 0.6642, 0.5926], ["N", 0.8355, 0.0007, 0.5923], ["N", 0.6676, 0.1623, 0.5932], ["N", 0.8294, 0.4949, 0.5924], ["N", 0.0018, 0.8327, 0.5922], ["N", 0.0005, 0.331, 0.5941], ["Ga", 0.169, 0.6693, 0.5498], ["Ga", 0.3336, 0.0002, 0.5508], ["Ga", 0.1675, 0.1662, 0.5509], ["Ga", 0.334, 0.4992, 0.5505], ["Ga", 0.5005, 0.8339, 0.5506], ["Ga", 0.4998, 0.3324, 0.5509], ["Ga", 0.6666, 0.6663, 0.5506], ["Ga", 0.8338, 0.0002, 0.5505], ["Ga", 0.6667, 0.166, 0.551], ["Ga", 0.8302, 0.4993, 0.5498], ["Ga", 0.0004, 0.8337, 0.5506], ["Ga", 0.9999, 0.3306, 0.5502], ["N", 0.0, 0.5, 0.5364], ["N", 0.1667, 0.8333, 0.5364], ["N", 0.0, 0.0, 0.5364], ["N", 0.1667, 0.3333, 0.5364], ["N", 0.3333, 0.6667, 0.5364], ["N", 0.3333, 0.1667, 0.5364], ["N", 0.5, 0.5, 0.5364], ["N", 0.6667, 0.8333, 0.5364], ["N", 0.5, 0.0, 0.5364], ["N", 0.6667, 0.3333, 0.5364], ["N", 0.8333, 0.6667, 0.5364], ["N", 0.8333, 0.1667, 0.5364], ["Ga", 0.0, 0.5, 0.4941], ["Ga", 0.1667, 0.8333, 0.4941], ["Ga", 0.0, 0.0, 0.4941], ["Ga", 0.1667, 0.3333, 0.4941], ["Ga", 0.3333, 0.6667, 0.4941], ["Ga", 0.3333, 0.1667, 0.4941], ["Ga", 0.5, 0.5, 0.4941], ["Ga", 0.6667, 0.8333, 0.4941], ["Ga", 0.5, 0.0, 0.4941], ["Ga", 0.6667, 0.3333, 0.4941], ["Ga", 0.8333, 0.6667, 0.4941], ["Ga", 0.8333, 0.1667, 0.4941], ["N", 0.1667, 0.6667, 0.4803], ["N", 0.3333, 1.0, 0.4803], ["N", 0.1667, 0.1667, 0.4803], ["N", 0.3333, 0.5, 0.4803], ["N", 0.5, 0.8333, 0.4803], ["N", 0.5, 0.3333, 0.4803], ["N", 0.6667, 0.6667, 0.4803], ["N", 0.8333, 1.0, 0.4803], ["N", 0.6667, 0.1667, 0.4803], ["N", 0.8333, 0.5, 0.4803], ["N", 0.0, 0.8333, 0.4803], ["N", 1.0, 0.3333, 0.4803], ["Ga", 0.1667, 0.6667, 0.438], ["Ga", 0.3333, 1.0, 0.438], ["Ga", 0.1667, 0.1667, 0.438], ["Ga", 0.3333, 0.5, 0.438], ["Ga", 0.5, 0.8333, 0.438], ["Ga", 0.5, 0.3333, 0.438], ["Ga", 0.6667, 0.6667, 0.438], ["Ga", 0.8333, 1.0, 0.438], ["Ga", 0.6667, 0.1667, 0.438], ["Ga", 0.8333, 0.5, 0.438], ["Ga", 0.0, 0.8333, 0.438], ["Ga", 1.0, 0.3333, 0.438], ["N", 0.0, 0.5, 0.4242], ["N", 0.1667, 0.8333, 0.4242], ["N", 0.0, 0.0, 0.4242], ["N", 0.1667, 0.3333, 0.4242], ["N", 0.3333, 0.6667, 0.4242], ["N", 0.3333, 0.1667, 0.4242], ["N", 0.5, 0.5, 0.4242], ["N", 0.6667, 0.8333, 0.4242], ["N", 0.5, 0.0, 0.4242], ["N", 0.6667, 0.3333, 0.4242], ["N", 0.8333, 0.6667, 0.4242], ["N", 0.8333, 0.1667, 0.4242], ["Ga", 0.0, 0.5, 0.3819], ["Ga", 0.1667, 0.8333, 0.3819], ["Ga", 0.0, 0.0, 0.3819], ["Ga", 0.1667, 0.3333, 0.3819], ["Ga", 0.3333, 0.6667, 0.3819], ["Ga", 0.3333, 0.1667, 0.3819], ["Ga", 0.5, 0.5, 0.3819], ["Ga", 0.6667, 0.8333, 0.3819], ["Ga", 0.5, 0.0, 0.3819], ["Ga", 0.6667, 0.3333, 0.3819], ["Ga", 0.8333, 0.6667, 0.3819], ["Ga", 0.8333, 0.1667, 0.3819], ["N", 0.1667, 0.6667, 0.368], ["N", 0.3333, 1.0, 0.368], ["N", 0.1667, 0.1667, 0.368], ["N", 0.3333, 0.5, 0.368], ["N", 0.5, 0.8333, 0.368], ["N", 0.5, 0.3333, 0.368], ["N", 0.6667, 0.6667, 0.368], ["N", 0.8333, 1.0, 0.368], ["N", 0.6667, 0.1667, 0.368], ["N", 0.8333, 0.5, 0.368], ["N", 0.0, 0.8333, 0.368], ["N", 1.0, 0.3333, 0.368], ["H", 0.3333, 1.0, 0.346], ["H", 0.1667, 0.1667, 0.346], ["H", 0.3333, 0.5, 0.346], ["H", 0.5, 0.8333, 0.346], ["H", 0.6667, 0.6667, 0.346], ["H", 0.6667, 0.1667, 0.346], ["H", 0.8333, 0.5, 0.346], ["H", 0.0, 0.8333, 0.346], ["H", 1.0, 0.3333, 0.346], ["Ga", 0.9996, 0.5029, 0.0004], ["Ga", 0.166, 0.8372, 0.9995], ["Ga", 0.9997, 0.0041, 0.0], ["Ga", 0.1688, 0.3376, 0.9982], ["Ga", 0.3301, 0.669, 0.9988], ["Ga", 0.3319, 0.1689, 0.9986], ["Ga", 0.4984, 0.5027, 0.9985], ["Ga", 0.6676, 0.8377, 0.0], ["Ga", 0.5011, 0.0019, 0.0008], ["Ga", 0.6642, 0.3344, 0.0012], ["Ga", 0.8309, 0.6675, 0.0022], ["Ga", 0.8353, 0.1707, 0.0007], ["N", 0.1655, 0.6708, 0.0134], ["N", 0.3327, 0.0024, 0.0133], ["N", 0.1671, 0.1699, 0.013], ["N", 0.3336, 0.5044, 0.0131], ["N", 0.4985, 0.8339, 0.0136], ["N", 0.4975, 0.3358, 0.0134], ["N", 0.6642, 0.6688, 0.0137], ["N", 0.8335, 0.0035, 0.0142], ["N", 0.6675, 0.169, 0.0143], ["N", 0.8324, 0.5005, 0.0146], ["N", 0.0005, 0.8367, 0.0139], ["N", 0.0017, 0.3373, 0.0138], ["Ga", 0.1669, 0.6674, 0.0558], ["Ga", 0.3331, 0.0005, 0.0557], ["Ga", 0.167, 0.1676, 0.0554], ["Ga", 0.3333, 0.5005, 0.0553], ["Ga", 0.4995, 0.8329, 0.0558], ["Ga", 0.4992, 0.3338, 0.0557], ["Ga", 0.6655, 0.6666, 0.0559], ["Ga", 0.8334, 0.0004, 0.0561], ["Ga", 0.667, 0.1669, 0.0563], ["Ga", 0.8335, 0.4997, 0.0564], ["Ga", 0.0007, 0.8342, 0.0561], ["Ga", 0.0008, 0.3339, 0.0558], ["N", 0.0, 0.5, 0.07], ["N", 0.1667, 0.8333, 0.07], ["N", 0.0, 0.0, 0.07], ["N", 0.1667, 0.3333, 0.07], ["N", 0.3333, 0.6667, 0.07], ["N", 0.3333, 0.1667, 0.07], ["N", 0.5, 0.5, 0.07], ["N", 0.6667, 0.8333, 0.07], ["N", 0.5, 0.0, 0.07], ["N", 0.6667, 0.3333, 0.07], ["N", 0.8333, 0.6667, 0.07], ["N", 0.8333, 0.1667, 0.07], ["Ga", 0.0, 0.5, 0.1123], ["Ga", 0.1667, 0.8333, 0.1123], ["Ga", 0.0, 0.0, 0.1123], ["Ga", 0.1667, 0.3333, 0.1123], ["Ga", 0.3333, 0.6667, 0.1123], ["Ga", 0.3333, 0.1667, 0.1123], ["Ga", 0.5, 0.5, 0.1123], ["Ga", 0.6667, 0.8333, 0.1123], ["Ga", 0.5, 0.0, 0.1123], ["Ga", 0.6667, 0.3333, 0.1123], ["Ga", 0.8333, 0.6667, 0.1123], ["Ga", 0.8333, 0.1667, 0.1123], ["N", 0.1667, 0.6667, 0.1261], ["N", 0.3333, 1.0, 0.1261], ["N", 0.1667, 0.1667, 0.1261], ["N", 0.3333, 0.5, 0.1261], ["N", 0.5, 0.8333, 0.1261], ["N", 0.5, 0.3333, 0.1261], ["N", 0.6667, 0.6667, 0.1261], ["N", 0.8333, 1.0, 0.1261], ["N", 0.6667, 0.1667, 0.1261], ["N", 0.8333, 0.5, 0.1261], ["N", 0.0, 0.8333, 0.1261], ["N", 1.0, 0.3333, 0.1261], ["Ga", 0.1667, 0.6667, 0.1684], ["Ga", 0.3333, 1.0, 0.1684], ["Ga", 0.1667, 0.1667, 0.1684], ["Ga", 0.3333, 0.5, 0.1684], ["Ga", 0.5, 0.8333, 0.1684], ["Ga", 0.5, 0.3333, 0.1684], ["Ga", 0.6667, 0.6667, 0.1684], ["Ga", 0.8333, 1.0, 0.1684], ["Ga", 0.6667, 0.1667, 0.1684], ["Ga", 0.8333, 0.5, 0.1684], ["Ga", 0.0, 0.8333, 0.1684], ["Ga", 1.0, 0.3333, 0.1684], ["N", 0.0, 0.5, 0.1822], ["N", 0.1667, 0.8333, 0.1822], ["N", 0.0, 0.0, 0.1822], ["N", 0.1667, 0.3333, 0.1822], ["N", 0.3333, 0.6667, 0.1822], ["N", 0.3333, 0.1667, 0.1822], ["N", 0.5, 0.5, 0.1822], ["N", 0.6667, 0.8333, 0.1822], ["N", 0.5, 0.0, 0.1822], ["N", 0.6667, 0.3333, 0.1822], ["N", 0.8333, 0.6667, 0.1822], ["N", 0.8333, 0.1667, 0.1822], ["Ga", 0.0, 0.5, 0.2245], ["Ga", 0.1667, 0.8333, 0.2245], ["Ga", 0.0, 0.0, 0.2245], ["Ga", 0.1667, 0.3333, 0.2245], ["Ga", 0.3333, 0.6667, 0.2245], ["Ga", 0.3333, 0.1667, 0.2245], ["Ga", 0.5, 0.5, 0.2245], ["Ga", 0.6667, 0.8333, 0.2245], ["Ga", 0.5, 0.0, 0.2245], ["Ga", 0.6667, 0.3333, 0.2245], ["Ga", 0.8333, 0.6667, 0.2245], ["Ga", 0.8333, 0.1667, 0.2245], ["N", 0.1667, 0.6667, 0.2384], ["N", 0.3333, 1.0, 0.2384], ["N", 0.1667, 0.1667, 0.2384], ["N", 0.3333, 0.5, 0.2384], ["N", 0.5, 0.8333, 0.2384], ["N", 0.5, 0.3333, 0.2384], ["N", 0.6667, 0.6667, 0.2384], ["N", 0.8333, 1.0, 0.2384], ["N", 0.6667, 0.1667, 0.2384], ["N", 0.8333, 0.5, 0.2384], ["N", 0.0, 0.8333, 0.2384], ["N", 1.0, 0.3333, 0.2384], ["H", 0.3333, 1.0, 0.2604], ["H", 0.1667, 0.1667, 0.2604], ["H", 0.3333, 0.5, 0.2604], ["H", 0.5, 0.8333, 0.2604], ["H", 0.6667, 0.6667, 0.2604], ["H", 0.6667, 0.1667, 0.2604], ["H", 0.8333, 0.5, 0.2604], ["H", 0.0, 0.8333, 0.2604], ["H", 1.0, 0.3333, 0.2604], ["O", 0.3424, 0.6488, 0.6452], ["Sc", 0.53, 0.3442, 0.6736], ["O", 0.124, 0.5182, 0.9074], ["O", 0.5154, 0.1801, 0.9153], ["O", 0.0258, 0.6106, 0.7438], ["O", 0.9118, 0.2981, 0.8538], ["O", 0.5598, 0.3616, 0.8425], ["O", 0.6552, 0.3044, 0.6472], ["O", 0.1554, 0.9725, 0.6948], ["O", 0.2047, 0.4753, 0.7068], ["O", 0.6523, 0.6091, 0.7925], ["O", 0.842, 0.8385, 0.911], ["O", 0.0493, 0.1223, 0.7996], ["Sc", 0.4795, 0.3376, 0.9347], ["Sc", 0.3939, 0.1505, 0.8336], ["Sc", 0.8395, 0.1191, 0.8744], ["O", 0.4801, 0.503, 0.7414], ["O", 0.2138, 0.1654, 0.743], ["Sc", 0.8342, 0.4661, 0.722], ["O", 0.8157, 0.5108, 0.8634], ["O", 0.1626, 0.3468, 0.9593], ["Sc", 0.3583, 0.0103, 0.9377], ["O", 0.4806, 0.7284, 0.8839], ["O", 0.6879, 0.0313, 0.9093], ["Sc", 0.1709, 0.1561, 0.6693], ["Sc", 0.5296, 0.856, 0.729], ["Sc", 0.4172, 0.8488, 0.7883], ["Sc", 0.0166, 0.9891, 0.8307], ["O", 0.8595, 0.663, 0.6448], ["O", 0.818, 0.8532, 0.8244], ["O", 0.369, 0.8241, 0.8402], ["Sc", 0.5025, 0.9412, 0.8767], ["Sc", 0.1947, 0.6488, 0.7188], ["O", 0.5226, 0.9897, 0.7576], ["Nd", 0.5238, 0.1946, 0.7479], ["O", 0.1713, 0.8382, 0.6473], ["O", 0.8079, 0.293, 0.7017], ["Sc", 0.0235, 0.7326, 0.7742], ["O", 0.674, 0.9686, 0.8542], ["Sc", 0.5008, 0.8196, 0.6658], ["O", 0.6626, 0.4822, 0.9111], ["Sc", 0.7889, 0.6524, 0.8889], ["O", 0.6654, 0.3366, 0.9611], ["Sc", 0.4314, 0.4373, 0.855], ["O", 0.2912, 0.2655, 0.8315], ["O", 0.3422, 0.329, 0.6917], ["Sc", 0.6357, 0.3136, 0.8794], ["Sc", 0.2846, 0.3707, 0.7314], ["O", 0.1656, 0.8473, 0.9579], ["Sc", 0.4573, 0.5887, 0.7789], ["O", 0.2275, 0.4134, 0.868], ["Sc", 0.3038, 0.6275, 0.8608], ["Sc", 0.6635, 0.1528, 0.6743], ["O", 0.0281, 0.5878, 0.6886], ["Sc", 0.034, 0.992, 0.7246], ["O", 0.3241, 0.8557, 0.9085], ["O", 0.4968, 0.4762, 0.6462], ["O", 0.9807, 0.9871, 0.9603], ["O", 0.8381, 0.661, 0.9626], ["Nd", 0.4985, 0.6875, 0.933], ["O", 0.8395, 0.1758, 0.9602], ["O", 0.0221, 0.125, 0.8591], ["O", 0.3986, 0.1551, 0.791], ["Sc", 0.9948, 0.7565, 0.6733], ["Sc", 0.8238, 0.497, 0.9393], ["O", 0.7265, 0.3746, 0.7559], ["Sc", 0.6455, 0.6485, 0.7145], ["O", 0.0003, 0.0082, 0.6459], ["O", 0.8165, 0.3401, 0.9101], ["O", 0.2155, 0.8123, 0.7902], ["O", 0.8331, 0.1651, 0.6489], ["O", 0.9693, 0.6673, 0.9124], ["Sc", 0.3272, 0.9809, 0.6747], ["O", 0.3752, 0.3218, 0.8962], ["O", 0.366, 0.7022, 0.7557], ["Sc", 0.1663, 0.2425, 0.8897], ["O", 0.4027, 0.5766, 0.8293], ["Sc", 0.3569, 0.5007, 0.6696], ["O", 0.9539, 0.8604, 0.7607], ["O", 0.671, 0.8506, 0.9602], ["O", 0.3334, 0.1514, 0.6479], ["O", 0.2651, 0.3962, 0.7781], ["Sc", 0.2445, 0.2051, 0.7852], ["Nd", 0.1069, 0.332, 0.8246], ["Sc", 0.7635, 0.8127, 0.7817], ["O", 0.1147, 0.5845, 0.8462], ["O", 0.6749, 0.8484, 0.6448], ["Sc", 0.9734, 0.8214, 0.9404], ["O", 0.998, 0.5078, 0.9598], ["Sc", 0.7376, 0.5558, 0.8253], ["O", 0.9491, 0.684, 0.814], ["Sc", 0.6141, 0.7785, 0.8395], ["O", 0.1738, 0.3322, 0.6476], ["O", 0.5709, 0.8017, 0.7975], ["Sc", 0.6728, 0.1685, 0.937], ["Sc", 0.1732, 0.686, 0.9318], ["O", 0.6553, 0.9736, 0.6934], ["O", 0.3214, 0.6808, 0.9587], ["O", 0.6798, 0.4899, 0.7017], ["Sc", 0.834, 0.9703, 0.6732], ["O", 0.1871, 0.9705, 0.8405], ["O", 0.5026, 0.6735, 0.6934], ["Sc", 0.1627, 0.7799, 0.8315], ["O", 0.9835, 0.1814, 0.9111], ["O", 0.0099, 0.1311, 0.6975], ["Nd", 0.0057, 0.3598, 0.6776], ["O", 0.8628, 0.8282, 0.698], ["Sc", 0.8332, 0.9992, 0.9358], ["Sc", 0.0188, 0.3492, 0.9377], ["O", 0.6628, 0.7931, 0.7439], ["O", 0.4966, 0.1574, 0.6956], ["O", 0.5259, 0.122, 0.8604], ["O", 0.5087, 0.0179, 0.9611], ["O", 0.3549, 0.8277, 0.6996], ["O", 0.3398, 0.1672, 0.9586], ["Sc", 0.9685, 0.4727, 0.8763], ["O", 0.494, 0.5021, 0.9584], ["O", 0.4913, 0.9883, 0.6474], ["O", 0.6503, 0.6239, 0.8571]]}, "definitions": "The barrier for holes is the channel's valence edge less the insulator's, and that for electrons is the insulator's conduction edge less the channel's. By our own rule, the glass's valence edge passes over one filled level for every 20 anions, which in oxides usually puts it 0.2 to 0.7 eV under the highest, and with nitrogen can put it further. Its conduction edge passes over up to as many empty levels that are spread over fewer than ten atoms.", "run_times": ["r²SCAN and HSE06 on the channel's crystal in our DFT code (4 atoms): 11 s on 16 vCPUs (Intel Xeon).", "melt, quench and vibrations of the glass with PET-MAD, 6 runs (105 atoms): 1,794 to 2,549 s each on 4 vCPUs (AMD EPYC).", "r²SCAN relaxation of the glass in our DFT code, 6 runs (105 atoms): 248 to 727 s each on 16 vCPUs (Intel Xeon).", "levels of the glass in our DFT code, once with HSE06 and twice with dielectric-dependent PBE0, 6 runs (105 atoms): 400 to 951 s each on 16 vCPUs (Intel Xeon).", "melt and quench of the insulator on the channel with PET-MAD, 10 runs (287 atoms): 854 to 2,397 s each on 16 vCPUs (AMD EPYC, Intel Xeon).", "r²SCAN relaxation of the stack in our DFT code, 10 runs (377 atoms): 434 to 1,549 s each on 16 vCPUs (Intel Xeon)."]}